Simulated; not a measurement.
{"formula": "CsPbPdF6", "space_group": "Imma", "property": "band gap", "method": {"name": "HSE06, without phonons or spin–orbit coupling", "program": "dft", "known_error": "In our one test on a magnet of a 4d or 5d metal HSE06's gap was about 2 eV wider than the measured one, and in 44 magnetic insulators of 3d metals it missed by 0.7 eV on average."}, "notes": ["Whether the gap is direct is judged in the zone of the magnetic cell, which is twice as large as the crystal's primitive cell and folds its bands.", "Spin–orbit coupling, which is left out, may narrow this gap.", "In our tests on 186 insulators with lead, it took 0.3 eV off the gap in the median, and up to 1.4.", "Excitations within a partly filled d shell can absorb light far below this gap.", "The remaining notes are on the crystal's structure and ground state.", "r²SCAN can choose the wrong magnetic order, or give one to a crystal that really has none."], "values": {"band_gap_eV": 2.93, "gap_type": "indirect", "least_direct_gap_eV": 2.97, "band_gap_with_spin_orbit_eV": null, "sizes_of_the_largest_moments_within_atomic_spheres_μB": {"Pd": 0.61}}, "structure": {"cell": {"a": 8.007, "b": 8.13, "c": 10.367}, "sites": [["Cs", "4e", 0, 0.25, 0.6574], ["Pb", "4c", 0.25, 0.25, 0.25], ["Pd", "4a", 0, 0, 0], ["F", "4e", 0, 0.25, 0.0668], ["F", "4e", 0, 0.25, 0.3747], ["F", "16j", 0.1732, 0.0258, 0.8678]], "relaxed_in": "r²SCAN", "starting_structure": "a calculated one from the Alexandria database"}, "ground_state": {"method": "r²SCAN", "program": "dft", "energy_above_hull_meV_per_atom": 30, "band_gap_eV": 1.23, "band_gap_with_spin_orbit_eV": 1.22, "magnetic_order": "antiferromagnetic"}, "notes_on_the_results": {"notes": ["HSE06 with spin–orbit coupling isn't set up here for magnets. The change that the coupling makes in r²SCAN would leave a gap of 2.91 eV, but what it does to this partly filled shell there needn't hold in HSE06."]}, "run_times": {"this_property": ["HSE06 single point with band energies (36 atoms, 18 k-points, bands at 6 k-points, spin-polarised): 61 s on 32 vCPUs (Intel Xeon)."]}}